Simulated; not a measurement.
{"formula": "ScCoBN", "space_group": "P4/nmm", "property": "magnetocrystalline anisotropy and orbital moments", "method": {"name": "r²SCAN with spin–orbit coupling, in the projected form, by second variation, summed by tetrahedra", "program": "dft", "known_error": "On 20 ferromagnetic metals in our tests, given their measured structures and orders, it had the measured easy direction for 16 and the anisotropy constant within a factor of two for 10, but another order can reverse its sign. r²SCAN has no unique form for spins that can tilt. On 60 random magnets with small cells, in the DFT code but with smearing, older PAW data and coarser k-meshes, the spin–orbit part in its multicollinear form, which we trust less, differed from the projected form's by a median of 21%, and had the other sign for 6. In the projected form, second variation came within 10% of self-consistent runs for 56 of the 58 of those that had both."}, "notes": ["The anisotropy is for 0 K, and includes the dipolar energy. We haven't tested the orbital moments against measurements."], "caution": "The crystal's structure or ground state is in some doubt; see the notes after the results.", "structure": {"origin_choice": 2, "cell": {"a": 3.305, "c": 7.265}, "sites": [["Sc", "2c", 0.25, 0.25, 0.3419], ["Co", "2a", 0.75, 0.25, 0], ["B", "2c", 0.25, 0.25, 0.8409], ["N", "2c", 0.25, 0.25, 0.6366]], "relaxed_in": "r²SCAN", "starting_structure": "a calculated one from the Alexandria database"}, "values": {"anisotropy_constant_MJ_per_m3": -0.0055, "anisotropy_energy_meV_per_magnetic_atom": -0.0014, "easy_plane_at_right_angles_to": "c", "direction_is_clear_of_the_k_point_error": false, "orbital_moments_μB": {"spins along c": {"Co": 0.007}, "spins along a": {"Co": 0.008}}}, "ground_state": {"method": "r²SCAN", "program": "dft", "energy_above_hull_meV_per_atom": 75, "magnetic_order": "ferromagnetic", "kind_of_order_is_decided_in_this_method": false}, "notes_on_the_results": {"notes": ["Spin–orbit coupling is added to the collinear state by second variation. In r²SCAN the spin moments within atomic spheres are Co 0.14 μB.", "The spins come out lying in the plane at right angles to c. Along c they cost 0.0014 meV per magnetic atom more, so K = −0.0055 MJ/m³, to within about 0.0246 from the k-points and how they are summed. K is too near its error, so which direction is easier isn't settled.", "In meV per magnetic atom, the energy along a less that along c is made of −0.0012 from spin–orbit coupling in second variation with smearing, +0.0003 from removing the smearing and −0.0004 from the dipolar fields between the atoms (without a sample's shape). Half the change in each element's spin–orbit energy is Sc −0.0001, Co −0.0011, B +0.0000, N +0.0000. That splits what two elements cause together equally between them, and would add up to the first part if second order were exact.", "Orbital moments are means over a site's atoms, projected on orthogonalised (Löwdin) atomic orbitals, in second variation, and positive where parallel to the atom's spin.", "The dipolar part is summed over the spin density of the run without spin–orbit coupling. It leaves out each atom's field on itself, taking an atom to be all the points that lie nearest to it.", "In its projected form, r²SCAN sees the spin density only along the direction that is being tested, so a tilt of the spins away from that direction has no exchange field.", "The finest k-mesh has 3,888 points. The directions' energies are summed on it by tetrahedra, which have no smearing but converge more slowly with the k-mesh. The density, the spin and orbital moments and the elements' shares have a Gaussian smearing of 0.1 eV. The PAW data and the cutoff, of 561 eV, are the defaults of the DFT code.", "The remaining notes are on the crystal's structure and ground state.", "The magnetic order is undecided, since the lowest states are too close to rank with confidence. DFT often gives a metal weak moments that the real one lacks, so this one's may not be real."]}, "run_times": {"this_property": ["r²SCAN single point (8 atoms, 486 k-points, spin-polarised): 23 s on 4 vCPUs (Intel Xeon).", "NumPy and SciPy, dipolar sum over the spin density: 6 s on 4 vCPUs (Intel Xeon).", "r²SCAN single point with force-theorem magnetic anisotropy, continued from the converged state (8 atoms, 486 k-points, 3,888-point k-mesh for the non-self-consistent bands, spin-polarised): 3.7 min on 4 vCPUs (Intel Xeon).", "Together these used 17 vCPU-minutes."]}}